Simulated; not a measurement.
{"formula": "Y6FeSn2", "space_group": "P-62m", "property": "magnetic ground state among collinear orders", "method": {"name": "r²SCAN", "program": "dft", "known_error": "On metals of V to Ni other than oxides and halides in our tests, it told rightly whether a magnet has a net moment or is an antiferromagnet in 82 of 96, made strong magnets' net moments 14% too large on average, and gave moments to 13 of 22 that have no magnetic order. Its competing phases and elements may have used any of our builds. Put on one zero, their energies agreed within 0.13 meV per atom in nine of ten, but about one magnetic run in fifty ended in another state."}, "notes": ["The moments are spins alone, and a site's is that within a sphere whose radius is about 0.4 of its atom's shortest bond.", "A label such as Y1 counts that element's sites, in the structure's order.", "The values with spin–orbit coupling rest on a further run, with no atom moved and the spins started along c. All the others leave it out.", "The polarisation is averaged over about 0.1 eV.", "Moments that are too large can reverse the polarisation's sign, as they do in iron.", "r²SCAN puts the magnetic metals Cr, Fe and Co too low in energy beside many of their compounds, so one that has been made can seem unstable, most of all where that element is among its competing phases.", "In our tests r²SCAN made most magnetic metals' net moments too large, a few by over half. A weak moment can be several times too large, and even a large one may not be real."], "caution": "Some of these results are doubtful; see the notes after them.", "structure": {"cell": {"a": 8.199, "c": 4.329}, "sites": [["Y", "3f", 0.4074, 0, 0], ["Y", "3g", 0.7598, 0, 0.5], ["Fe", "1a", 0, 0, 0], ["Sn", "2d", "1/3", "2/3", 0.5]], "relaxed_in": "r²SCAN", "starting_structure": "a calculated one from the Alexandria database"}, "values": {"magnetic_order": "ferrimagnetic", "kind_of_order_is_decided_in_this_method": true, "net_moment_μB_per_formula_unit": 1.12, "magnetisation_T": 0.052, "site_moments_μB": {"Y1": 0.28, "Y2": 0.28, "Fe": -2.93, "Sn": -0.03}, "spin_polarisation_at_fermi_level_percent": 21, "with_spin_orbit": {"sizes_of_spin_moments_μB": {"Y": 0.28, "Fe": 2.93}, "net_spin_moment_μB_per_formula_unit": 1.07}, "without_it_on_the_same_k_points": {"sizes_of_spin_moments_μB": {"Y": 0.28, "Fe": 2.94}, "net_spin_moment_μB_per_formula_unit": 1.07}, "list_of_orders": [{"order": "parallel spins on Fe", "energy_meV_per_magnetic_atom": 0}, {"order": "spins opposed in none of the Fe–Fe pairs at 4.33 Å and 1/3 at 8.20 Å", "energy_meV_per_magnetic_atom": 33}, {"order": "spins opposed in none of the Fe–Fe pairs at 4.33 Å and 2/3 at 8.20 Å", "energy_meV_per_magnetic_atom": 60}, {"order": "spins opposed in all of the Fe–Fe pairs at 4.33 Å and none at 8.20 Å", "energy_meV_per_magnetic_atom": 212}]}, "ground_state": {"method": "r²SCAN", "program": "dft", "energy_above_hull_meV_per_atom": 42}, "notes_on_the_results": {"notes": ["By their coarse meshes of k-points, the list's energies can be several meV off.", "The largest moments, on Fe, are outweighed by an opposed spin that is spread over the other atoms and between them.", "This is the lowest state found from six collinear starts. The list's distances and energies, per Fe, are from rougher runs with fewer k-points, on the structure relaxed from parallel spins. With the two compared states relaxed and with the full k-points, the best other state of short period whose large spins aren't parallel (spins opposed in none of the pairs at 4.33 Å and 2/3 at 8.20 Å) lies 56 meV per Fe higher. An order that turns over less often, as with two layers up and two down, or unevenly, as with one spin in four, lies closer to parallel spins, at +32 meV per Fe with the full k-points, but isn't counted as the best other state. The list leaves out further states, from +261 up."]}}